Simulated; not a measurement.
{"formula": "Ce4O4Se3", "space_group": "Amm2", "property": "electric field gradients and quadrupole couplings", "method": {"name": "r²SCAN", "program": "dft", "known_error": "In our tests on 74 crystals, none a known magnet or with a U, 83 quadrupole couplings lay typically 10% from the measured ones, but small ones can be far off, and in four salts with nearly degenerate d orbitals Fe's Mössbauer splittings were mostly 1.6 to 3 times too large."}, "notes": ["The gradients are for atoms at rest. Vzz is the tensor's principal value of largest size. A coupling is the size of eQVzz/h, for the isotope's tabulated quadrupole moment Q (Stone, IAEA, INDC(NDS)-0833, 2021). A site's number counts its element's sites in the structure's order.", "Spin–orbit coupling is left out, which can move the gradients at and beside Ce. In our tests it moved some heavy elements' by next to nothing, and Bi's in Bi₂Se₃ by over half.", "The gradients are those of the magnetic state, whose order, uneven filling of the orbitals or slight distortion can give a site a gradient or an asymmetry that the structure's symmetry forbids. Where it makes a site's atoms differ, the largest is given. An NQR line leaves out the hyperfine field of that order, which would split it.", "The remaining notes are on the crystal's structure and ground state.", "A real form can lie above another if it is made at high pressure or temperature. DFT can also misrank two forms, as r²SCAN puts rutile above anatase, and hcp Co above bcc.", "r²SCAN leaves the 4f electron of trivalent Ce at the Fermi level, which can make an insulator a metal. A partly filled 4f shell has several states in r²SCAN, and a calculation can end in one that is up to 0.1 eV per atom above the lowest.", "Without a U, r²SCAN can turn an insulating oxide or halide with moments into a metal.", "r²SCAN can give a metal moments that are too large, or that the real one lacks, and can choose the wrong order."], "caution": "Some of these results are doubtful; see the notes after them.", "structure": {"cell": {"a": 8.523, "b": 4.04, "c": 12.983}, "sites": [["Ce", "2a", 0, 0, 0], ["Ce", "2b", 0.5, 0, 0.0171], ["Ce", "4c", 0.2382, 0, 0.6852], ["O", "2a", 0, 0, 0.5885], ["O", "2b", 0.5, 0, 0.6167], ["O", "4c", 0.2449, 0, 0.0881], ["Se", "2a", 0, 0, 0.3123], ["Se", "4c", 0.3506, 0, 0.3574]], "relaxed_in": "r²SCAN", "starting_structure": "a measured one from the Crystallography Open Database"}, "values": {"sites": {"Ce1": {"Vzz_1e21_V_per_m2": null}, "Ce2": {"Vzz_1e21_V_per_m2": null}, "Ce3": {"Vzz_1e21_V_per_m2": null}, "O1": {"Vzz_1e21_V_per_m2": -0.63, "asymmetry": 0.17, "Vzz_axis": "along b", "isotope": "17O", "quadrupole_coupling_size_MHz": 0.388, "highest_NQR_line_MHz": 0.116}, "O2": {"Vzz_1e21_V_per_m2": 0.36, "asymmetry": 0.71, "Vzz_axis": "along c", "isotope": "17O", "quadrupole_coupling_size_MHz": 0.225, "highest_NQR_line_MHz": 0.062}, "O3": {"Vzz_1e21_V_per_m2": 0.33, "asymmetry": 0.43, "Vzz_axis": "at 73° to its shortest bond (to Ce)", "isotope": "17O", "quadrupole_coupling_size_MHz": 0.207, "highest_NQR_line_MHz": 0.06}, "Se1": {"Vzz_1e21_V_per_m2": 12.9, "asymmetry": 0.26}, "Se2": {"Vzz_1e21_V_per_m2": 46.3, "asymmetry": 0.0}}}, "ground_state": {"method": "r²SCAN", "program": "dft", "energy_above_hull_meV_per_atom": 58, "magnetic_order": "ferromagnetic", "kind_of_order_is_decided_in_this_method": false}, "notes_on_the_results": {"notes": ["In 10²¹ V/m², Vzz comes out as −9.42 (asymmetry 0.54) at Ce1, +11.0 (asymmetry 0.94) at Ce2 and +7.32 (asymmetry 0.08) at Ce3. That isn't given as a value, since the f shell may be partly filled, and this calculation can't be relied on for which of its orbitals are filled.", "By Löwdin's projections, O1's p orbital along the axis of Vzz holds 1.62 electrons, and the two across it 1.63 each on average; O2's p orbital along the axis of Vzz holds 1.65 electrons, and the two across it 1.63 each on average; O3's p orbital along the axis of Vzz holds 1.64 electrons, and the two across it 1.63 each on average. These counts move charge from anions to cations, so they compare only between sites with like neighbours, and to about 0.03 electron. In our tests an imbalance of under 0.2 electron followed the gradient poorly.", "At Se1 and Se2, a coarser mesh of k-points may change the gradient by up to a quarter, or by 0.04 × 10²¹ V/m² where it is small.", "Where the asymmetry is near 1, Vzz's sign and axis say little.", "The remaining notes are on the crystal's structure and ground state.", "The crystal lies 58 meV per atom above another structure of this formula, one built by analogy in space group Pbam.", "The magnetic order is undecided, since an order that lay near or below parallel spins in rougher runs has no final run on this structure."]}, "run_times": {"this_property": ["r²SCAN single point with electric field gradients, with its SCF unconverged, 6 runs (22 atoms, spin-polarised): from 14 min (192 k-points) to 76 min (420 k-points) on 16 vCPUs (AMD EPYC), summing to 3.7 h.", "r²SCAN single point with electric field gradients, 3 runs (22 atoms, spin-polarised): from 28 min (192 k-points) to 46 min (420 k-points) on 32 vCPUs, summing to 1.9 h.", "r²SCAN single point, with its SCF unconverged (22 atoms, 192 k-points, spin-polarised): 12 min on 16 vCPUs (AMD EPYC).", "r²SCAN single point (22 atoms, 192 k-points, spin-polarised): 32 min on 32 vCPUs (AMD EPYC).", "Together these used 140 vCPU-hours."]}}